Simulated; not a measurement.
{"subject": "Diffusion of Nb along the coincidence interface of Cu(111) with Ti-terminated TiN(111)", "series": ["Solutes and the host's own atoms diffusing along the coincidence interface of Cu(111) with Ti-terminated TiN(111), in which the moving element changes", "Diffusion of Nb along interfaces of Cu (fcc), in which the liner or cap changes"], "method": "Plane-wave PAW r²SCAN, at a cutoff of 510 eV, with no spin–orbit coupling, zero-point energy, tunnelling or entropy. The periodic cell has 147 sites and one defect, 8.8 Å from its images. Its size is fixed, as are the atoms at its second interface, 14.7 Å away through the Cu and 9.6 Å on the other side. The perfect crystal's cell has 108 sites, and meshes that are about as dense. A learned potential proposed the defect's forms and the hops between them, some of several atoms at once, from 4.5 Å into the Cu, where heights are negative, to 1.0 Å beyond the interface. The guest wasn't tried on the sites of the TiN or inside that, where it may lie lower. An optimiser of ours then relaxed on r²SCAN's forces the forms that might be lowest, and the forms and saddles of the lowest routes, aiming at 0.03 eV/Å, on 6 k-points and with a Gaussian smearing of 0.25 eV. Hops in which atoms pass from site to site in a ring round the cell were left out. Each relaxed hop was traced from end to end, in steps that move no atom by more than about 1 Å, so a short one may have no points but its ends and its top. No frequencies were calculated. Each energy is a single point on 35 k-points, with a search for lower electronic states, extrapolated from a smearing of 0.15 eV. There the program solves a few k-points and interpolates to the rest, and the search's trials take a coarser mesh. The other methods are such single points on r²SCAN's deciding structures, on 35 k-points, scaled to their own volume of Cu: PBEsol (480 eV, lengths × 0.9964) and RPBE (480 eV, lengths × 1.0269). Lengths, charges and moments are r²SCAN's. A route is a chain of hops that carries Nb on without end, at least partly along the named direction, and its migration barrier is its highest point over that defect's lowest form. A guest and its vacancy or extra atom travel together, within about half the cell's width, so routes on which they part are left out. Each activation energy counts from the lowest state in its own cell, so where the interface binds the mover it can have a higher one than the crystal and still carry more. An activation energy adds the cost of forming that defect from the lowest state of Nb in the same cell, with the host's atoms taken from or given to the perfect crystal.", "known_errors": "In random cases without a gap, a second search, twice as hard and on another potential, changed the easiest direction's value by 0.03 eV on average (2% of the mean value), and by over 0.1 eV in 4 of 32, and the other direction's by 0.02 eV on average (1% of the mean value), and by over 0.1 eV in 3 of 32. In tests, mostly of metals' grain boundaries, a new search in a cell of about twice the area changed the easiest direction's value by 0.15 eV on average (8% of the mean value), and by over 0.1 eV in 7 of 12, and the other direction's by 0.13 eV on average (6% of the mean value), and by over 0.1 eV in 3 of 11. One ordered boundary or interface at 0 K isn't a real one, which is more disordered and has many routes.", "lab_check": "This sort missed its lab check, of activation energies along wires' interfaces. Differences between liners or caps were off by 0.39 eV, or 128% of their measured size. Real liners and caps are often amorphous, and ours are crystals.", "clean_interface": {"method": "r²SCAN", "surface_cells_of_wire_and_partner": [4, 3], "angle_between_their_shortest_lattice_vectors_deg": 30.0, "wire_strain_percent": 0, "partner_principal_strains_percent": [-2.4, -2.4], "wire_thickness_A": 14.7, "partner_thickness_A": 9.6, "wire_atoms_in_a_full_layer": 12, "wire_atoms_added_at_the_interface": 0, "wires_outer_layers": [{"atoms": 12, "spacing_from_the_partners_first_layer_A": 2.27}], "pairs_across_the_interface": {"Cu-N": {"shortest_A": 3.52}, "Cu-Ti": {"shortest_A": 2.5, "within_3.5_A": {"pairs_per_nm2": 54.2, "mean_A": 2.87}}}, "work_of_separation_J_m2": 3.65, "work_of_parting_one_layer_within_the_wire_J_m2": 3.0, "found_by": "learned potentials' searches over translations and the number of the wire's atoms, with the lowest forms relaxed in r²SCAN. The orientation and termination were chosen, and the interface was kept sharp."}, "doubts": ["Some of these results are doubtful; see the notes after them."], "in_the_perfect_crystal": [{"defect": "Nb on a site", "searched": {"PET-MAD": {"starts": 5, "forms": 1}, "r²SCAN": {"forms": 1}}, "forms": [{"form": "A", "Nb": {"neighbours_A": {"Cu": [2.59, 2.6, 2.6, 2.6, 2.6, 2.6, 2.6, 2.6, 2.6, 2.6, 2.6, 2.6]}, "next_atom_beyond_those_A": 3.57, "Voronoi_volume_A3": 12.4, "from_the_nearest_Cu_site_A": 0.0, "Bader_charge_e": 1.1, "moment_muB": 0.0}, "over_the_lowest_form_eV": {"r²SCAN": 0.0}}], "lowest_form_over_the_lowest_state_of_Nb_here_eV": {"r²SCAN": 0.0, "PBEsol": 0.0, "RPBE": 0.0}}, {"defect": "Nb in place of Cu, with one Cu vacancy", "searched": {"PET-MAD": {"starts": 20, "forms": 6, "paths": 27}, "r²SCAN": {"forms": 9, "paths": 2, "further_tops_looked_at": 2}}, "forms": [{"form": "A", "Nb": {"neighbours_A": {"Cu": [2.55, 2.55, 2.55, 2.55, 2.59, 2.59, 2.65, 2.65, 2.65, 2.65, 2.7]}, "next_atom_beyond_those_A": 3.37, "Voronoi_volume_A3": 13.7, "from_the_nearest_Cu_site_A": 0.19, "Bader_charge_e": 1.12, "moment_muB": 0.0}, "emptiest_Cu_site_before_it_was_emptied": {"neighbours_A": {"Cu": [2.53, 2.53, 2.53, 2.53, 2.53, 2.53, 2.53, 2.53, 2.53, 2.53, 2.53, 2.53]}, "next_atom_beyond_those_A": 3.58, "Voronoi_volume_A3": 11.4}, "nearest_atom_to_that_site_now_A": 2.34, "Nb_to_that_A": 2.34, "over_the_lowest_form_eV": {"r²SCAN": 0.0}}, {"form": "B", "Nb": {"neighbours_A": {"Cu": [2.59, 2.59, 2.59, 2.59, 2.6, 2.6, 2.6, 2.6, 2.6, 2.6, 2.61, 2.61]}, "next_atom_beyond_those_A": 3.55, "Voronoi_volume_A3": 12.4, "from_the_nearest_Cu_site_A": 0.02, "Bader_charge_e": 1.1, "moment_muB": 0.0}, "emptiest_Cu_site_before_it_was_emptied": {"neighbours_A": {"Cu": [2.53, 2.53, 2.53, 2.53, 2.53, 2.53, 2.53, 2.53, 2.53, 2.53, 2.53, 2.53]}, "next_atom_beyond_those_A": 3.58, "Voronoi_volume_A3": 11.4}, "nearest_atom_to_that_site_now_A": 2.45, "Nb_to_that_A": 4.36, "over_the_lowest_form_eV": {"r²SCAN": 0.03}}, {"form": "C", "Nb": {"neighbours_A": {"Cu": [2.59, 2.59, 2.6, 2.6, 2.6, 2.6, 2.6, 2.6, 2.6, 2.6, 2.6, 2.61]}, "next_atom_beyond_those_A": 3.56, "Voronoi_volume_A3": 12.4, "from_the_nearest_Cu_site_A": 0.01, "Bader_charge_e": 1.1, "moment_muB": 0.0}, "emptiest_Cu_site_before_it_was_emptied": {"neighbours_A": {"Cu": [2.53, 2.53, 2.53, 2.53, 2.53, 2.53, 2.53, 2.53, 2.53, 2.53, 2.53, 2.53]}, "next_atom_beyond_those_A": 3.58, "Voronoi_volume_A3": 11.4}, "nearest_atom_to_that_site_now_A": 2.48, "Nb_to_that_A": 6.68, "over_the_lowest_form_eV": {"r²SCAN": 0.04}}, {"form": "D", "Nb": {"neighbours_A": {"Cu": [2.59, 2.59, 2.59, 2.59, 2.59, 2.59, 2.59, 2.59, 2.59, 2.59, 2.59, 2.6]}, "next_atom_beyond_those_A": 3.56, "Voronoi_volume_A3": 12.3, "from_the_nearest_Cu_site_A": 0.0, "Bader_charge_e": 1.09, "moment_muB": 0.0}, "emptiest_Cu_site_before_it_was_emptied": {"neighbours_A": {"Cu": [2.53, 2.53, 2.53, 2.53, 2.53, 2.53, 2.53, 2.53, 2.53, 2.53, 2.53, 2.53]}, "next_atom_beyond_those_A": 3.58, "Voronoi_volume_A3": 11.4}, "nearest_atom_to_that_site_now_A": 2.48, "Nb_to_that_A": 3.58, "over_the_lowest_form_eV": {"r²SCAN": 0.12}}], "lowest_form_over_the_lowest_state_of_Nb_here_eV": {"r²SCAN": 1.08, "PBEsol": 1.19, "RPBE": 0.96}, "main_hops": [{"hop": 1, "between_forms": ["A", "A"], "atoms_that_move_A": [["Nb", 2.15]], "Nb_at_the_top": {"neighbours_A": {"Cu": [2.45, 2.45, 2.45, 2.45, 2.76, 2.77, 2.77, 2.77]}, "next_atom_beyond_those_A": 3.27, "Voronoi_volume_A3": 15.2, "Bader_charge_e": 1.15, "moment_muB": 0.0}, "top_over_its_two_ends_eV": {"r²SCAN": [0.59, 0.59]}, "top_over_the_lowest_form_eV": {"r²SCAN": 0.59}}, {"hop": 2, "between_forms": ["A", "B"], "atoms_that_move_A": [["Cu", 2.43]], "Cu_at_the_top": {"neighbours_A": {"Cu": [2.34, 2.34, 2.34, 2.34]}, "next_atom_beyond_those_A": 2.68, "Voronoi_volume_A3": 14.4, "Bader_charge_e": 0.05, "moment_muB": 0.0}, "top_over_its_two_ends_eV": {"r²SCAN": [0.7, 0.67]}, "top_over_the_lowest_form_eV": {"r²SCAN": 0.7}}], "lowest_route_in_any_direction": {"hops_in_a_repeat": 7, "repeat_A": 2.53, "highest_hop": 2, "migration_barrier_eV": {"r²SCAN": 0.7, "PBEsol": 0.71, "RPBE": 0.63}}}, {"defect": "Nb as an interstitial, or on a site beside an interstitial Cu atom", "not_calculated": "The learned potential put this defect's forms, and any routes that it found, over 1 eV above another's."}], "at_the_interface": [{"defect": "Nb on a site", "searched": {"PET-MAD": {"starts": 20, "forms": 4}, "r²SCAN": {"forms": 3}}, "forms": [{"form": "A", "Nb": {"height_A": -1.16, "neighbours_A": {"Ti": [2.52], "Cu": [2.54, 2.57, 2.61, 2.62, 2.62, 2.63, 2.63, 2.63, 2.64]}, "next_atom_beyond_those_A": 3.19, "Voronoi_volume_A3": 13.5, "from_the_nearest_Cu_site_A": 0.18, "Bader_charge_e": 0.63, "moment_muB": -0.0}, "over_the_lowest_form_eV": {"r²SCAN": 0.0}}], "lowest_form_over_the_lowest_state_of_Nb_here_eV": {"r²SCAN": 0.0, "PBEsol": 0.0, "RPBE": 0.0}}, {"defect": "Nb in place of Cu, with one Cu vacancy", "searched": {"PET-MAD": {"starts": 96, "forms": 73, "paths": 299}, "r²SCAN": {"forms": 17, "paths": 21, "further_tops_looked_at": 16}}, "forms": [{"form": "A", "Nb": {"height_A": -1.15, "neighbours_A": {"Cu": [2.54, 2.6, 2.65, 2.65, 2.65, 2.65, 2.66, 2.67, 2.69], "Ti": [2.58]}, "next_atom_beyond_those_A": 2.96, "Voronoi_volume_A3": 13.9, "from_the_nearest_Cu_site_A": 0.33, "Bader_charge_e": 0.58, "moment_muB": -0.0}, "emptiest_Cu_site_before_it_was_emptied": {"height_A": -1.16, "neighbours_A": {"Cu": [2.4, 2.49, 2.53, 2.53, 2.54, 2.54, 2.54, 2.59, 2.66], "Ti": [2.5]}, "next_atom_beyond_those_A": 3.12, "Voronoi_volume_A3": 12.5}, "nearest_atom_to_that_site_now_A": 1.82, "Nb_to_that_A": 3.96, "over_the_lowest_form_eV": {"r²SCAN": 0.0}}, {"form": "B", "Nb": {"height_A": -1.14, "neighbours_A": {"Ti": [2.46], "Cu": [2.58, 2.58, 2.61, 2.61, 2.62, 2.64, 2.65, 2.65, 2.73]}, "next_atom_beyond_those_A": 3.33, "Voronoi_volume_A3": 13.7, "from_the_nearest_Cu_site_A": 0.43, "Bader_charge_e": 0.65, "moment_muB": 0.0}, "emptiest_Cu_site_before_it_was_emptied": {"height_A": -1.16, "neighbours_A": {"Cu": [2.4, 2.49, 2.53, 2.53, 2.54, 2.54, 2.54, 2.59, 2.66], "Ti": [2.5]}, "next_atom_beyond_those_A": 3.12, "Voronoi_volume_A3": 12.5}, "nearest_atom_to_that_site_now_A": 1.9, "Nb_to_that_A": 4.63, "over_the_lowest_form_eV": {"r²SCAN": 0.02}}, {"form": "C", "Nb": {"height_A": -1.14, "neighbours_A": {"Ti": [2.46], "Cu": [2.58, 2.59, 2.61, 2.61, 2.61, 2.62, 2.62, 2.7, 2.74]}, "next_atom_beyond_those_A": 3.34, "Voronoi_volume_A3": 13.7, "from_the_nearest_Cu_site_A": 0.41, "Bader_charge_e": 0.64, "moment_muB": 0.0}, "emptiest_Cu_site_before_it_was_emptied": {"height_A": -1.16, "neighbours_A": {"Cu": [2.4, 2.49, 2.53, 2.53, 2.54, 2.54, 2.54, 2.59, 2.66], "Ti": [2.5]}, "next_atom_beyond_those_A": 3.12, "Voronoi_volume_A3": 12.5}, "nearest_atom_to_that_site_now_A": 1.93, "Nb_to_that_A": 4.86, "over_the_lowest_form_eV": {"r²SCAN": 0.03}}, {"form": "D", "Nb": {"height_A": -1.15, "neighbours_A": {"Cu": [2.53, 2.56, 2.57, 2.61, 2.65, 2.67, 2.7, 2.78], "Ti": [2.58, 2.95]}, "next_atom_beyond_those_A": 3.33, "Voronoi_volume_A3": 14.9, "from_the_nearest_Cu_site_A": 0.46, "Bader_charge_e": 0.5, "moment_muB": 0.0}, "emptiest_Cu_site_before_it_was_emptied": {"height_A": -1.16, "neighbours_A": {"Cu": [2.4, 2.49, 2.53, 2.53, 2.54, 2.54, 2.54, 2.59, 2.66], "Ti": [2.5]}, "next_atom_beyond_those_A": 3.12, "Voronoi_volume_A3": 12.5}, "nearest_atom_to_that_site_now_A": 2.13, "Nb_to_that_A": 2.13, "over_the_lowest_form_eV": {"r²SCAN": 0.05}}, {"form": "E", "Nb": {"height_A": -1.17, "neighbours_A": {"Cu": [2.52, 2.53, 2.58, 2.63, 2.66, 2.69, 2.69, 2.72], "Ti": [2.55]}, "next_atom_beyond_those_A": 3.08, "Voronoi_volume_A3": 14.8, "from_the_nearest_Cu_site_A": 0.08, "Bader_charge_e": 0.55, "moment_muB": -0.0}, "emptiest_Cu_site_before_it_was_emptied": {"height_A": -1.16, "neighbours_A": {"Cu": [2.4, 2.49, 2.53, 2.53, 2.54, 2.54, 2.54, 2.59, 2.66], "Ti": [2.5]}, "next_atom_beyond_those_A": 3.12, "Voronoi_volume_A3": 12.5}, "nearest_atom_to_that_site_now_A": 2.04, "Nb_to_that_A": 2.63, "over_the_lowest_form_eV": {"r²SCAN": 0.19}}, {"form": "F", "Nb": {"height_A": -1.17, "neighbours_A": {"Cu": [2.45, 2.61, 2.62, 2.65, 2.72, 2.75, 2.77, 2.78], "Ti": [2.58, 2.91]}, "next_atom_beyond_those_A": 3.24, "Voronoi_volume_A3": 14.8, "from_the_nearest_Cu_site_A": 0.71, "Bader_charge_e": 0.54, "moment_muB": -0.0}, "emptiest_Cu_site_before_it_was_emptied": {"height_A": -1.16, "neighbours_A": {"Cu": [2.4, 2.49, 2.53, 2.53, 2.54, 2.54, 2.54, 2.59, 2.66], "Ti": [2.5]}, "next_atom_beyond_those_A": 3.12, "Voronoi_volume_A3": 12.5}, "nearest_atom_to_that_site_now_A": 1.37, "Nb_to_that_A": 2.03, "host_atoms_well_off_their_sites": 4, "over_the_lowest_form_eV": {"r²SCAN": 0.27}}], "main_hops": [{"hop": 1, "between_forms": ["D", "F"], "atoms_that_move_A": [["Nb", 1.59], ["Cu", 1.21], ["Cu", 1.0], ["Cu", 0.89]], "Nb_at_the_top": {"height_A": -1.14, "neighbours_A": {"Cu": [2.45, 2.57, 2.63, 2.85, 2.86, 2.88], "Ti": [2.68, 2.79, 3.04]}, "next_atom_beyond_those_A": 3.18, "Voronoi_volume_A3": 16.2, "Bader_charge_e": 0.43, "moment_muB": 0.42}, "top_over_its_two_ends_eV": {"r²SCAN": [0.44, 0.22]}, "top_over_the_lowest_form_eV": {"r²SCAN": 0.49}}, {"hop": 2, "between_forms": ["E", "one that isn't listed"], "atoms_that_move_A": [["Cu", 1.59]], "Cu_at_the_top": {"height_A": -1.01, "neighbours_A": {"Cu": [2.35, 2.39, 2.46, 2.79, 2.9], "Ti": [2.61, 2.73, 2.83]}, "next_atom_beyond_those_A": 3.02, "Voronoi_volume_A3": 15.2, "Bader_charge_e": -0.42, "moment_muB": 0.0}, "top_over_the_lowest_form_eV": {"r²SCAN": 0.49}}, {"hop": 3, "between_forms": ["C", "one that isn't listed"], "atoms_that_move_A": [["Cu", 2.4]], "Cu_at_the_top": {"height_A": -1.05, "neighbours_A": {"Cu": [2.32, 2.34, 2.38, 2.73, 2.8], "Ti": [2.59, 2.62]}, "next_atom_beyond_those_A": 3.12, "Voronoi_volume_A3": 15.2, "Bader_charge_e": -0.42, "moment_muB": 0.0}, "top_over_the_lowest_form_eV": {"r²SCAN": 0.5}}, {"hop": 4, "between_forms": ["C", "E"], "atoms_that_move_A": [["Cu", 1.94], ["Cu", 1.83]], "Cu_at_the_top": {"height_A": -1.03, "neighbours_A": {"Cu": [2.31, 2.35, 2.43, 2.51, 2.64, 2.7, 2.76], "Ti": [2.62, 2.77, 2.86]}, "next_atom_beyond_those_A": 3.1, "Voronoi_volume_A3": 13.4, "Bader_charge_e": -0.37, "moment_muB": 0.0}, "top_over_its_two_ends_eV": {"r²SCAN": [0.48, 0.33]}, "top_over_the_lowest_form_eV": {"r²SCAN": 0.51}}], "lowest_route_along_[-101]": {"hops_in_a_repeat": 16, "repeat_A": {"[-101]": 5.06, "[1-21]": 0.0}, "highest_hop": 4, "migration_barrier_eV": {"r²SCAN": 0.51, "PBEsol": 0.51, "RPBE": 0.44}}, "lowest_route_along_[1-21]": {"hops_in_a_repeat": 19, "repeat_A": {"[-101]": 2.53, "[1-21]": 4.38}, "highest_hop": 4, "migration_barrier_eV": {"r²SCAN": 0.51, "PBEsol": 0.51, "RPBE": 0.44}}}, {"defect": "Nb as an interstitial, or on a site beside an interstitial Cu atom", "searched": {"PET-MAD": {"starts": 103, "forms": 27, "paths": 120}, "r²SCAN": {"forms": 1}}, "forms": [{"form": "A", "Nb": {"height_A": -1.15, "neighbours_A": {"Cu": [2.48, 2.56, 2.56, 2.58, 2.63, 2.65, 2.65, 2.69, 2.72], "Ti": [2.73, 2.87, 2.97]}, "next_atom_beyond_those_A": 3.38, "Voronoi_volume_A3": 13.4, "from_the_nearest_Cu_site_A": 0.29, "Bader_charge_e": 0.45, "moment_muB": -0.0}, "Cu_atom_farthest_off_a_site": {"height_A": -3.93, "neighbours_A": {"Cu": [2.12, 2.21, 2.23, 2.24, 2.25, 2.48, 2.54, 2.55, 2.68, 2.69]}, "next_atom_beyond_those_A": 3.41, "Voronoi_volume_A3": 10.0, "from_the_nearest_Cu_site_A": 1.12}, "Nb_to_that_A": 4.28, "host_atoms_well_off_their_sites": 2, "over_the_lowest_form_eV": {"r²SCAN": 0.0}}], "main_hops": [], "lowest_route_along_[-101]": "None was finished.", "lowest_route_along_[1-21]": "None was finished."}], "result": {"in the perfect crystal": {"carried_in_r²SCAN_by": "Nb in place of Cu, with one Cu vacancy", "activation_energy_eV": {"r²SCAN": 1.78, "PBEsol": 1.9, "RPBE": 1.59}}, "along [-101]": {"carried_in_r²SCAN_by": "Nb in place of Cu, with one Cu vacancy", "activation_energy_eV": {"r²SCAN": 1.38, "PBEsol": 1.48, "RPBE": 1.29}}, "along [1-21]": {"carried_in_r²SCAN_by": "Nb in place of Cu, with one Cu vacancy", "activation_energy_eV": {"r²SCAN": 1.38, "PBEsol": 1.48, "RPBE": 1.29}}, "segregation_energy_eV_negative_if_bound": {"r²SCAN": -0.63, "PBEsol": -0.54, "RPBE": -0.61}, "easiest_top_over_the_lowest_state_in_the_perfect_crystal_eV": {"r²SCAN": 0.75, "PBEsol": 0.95, "RPBE": 0.68}, "easiest_direction_less_the_perfect_crystal_eV": {"r²SCAN": -0.4, "PBEsol": -0.41, "RPBE": -0.3}, "agreement": "The methods agree on the sign. In r²SCAN, PBEsol and RPBE the activation energy is lower along the interface. They span 0.11 eV, or 27% of the largest.", "with_the_segregation_energy_counted": {"about": "That difference plus the segregation energy is the change in the activation energy of the flux of Nb, while it's dilute and in equilibrium with the perfect crystal. A strongly bound one soon fills its sites, and then gains less.", "easiest_direction_less_the_perfect_crystal_eV": {"r²SCAN": -1.03, "PBEsol": -0.95, "RPBE": -0.91}, "agreement": "The methods agree on the sign. In r²SCAN, PBEsol and RPBE that flux has a lower activation energy along the interface. They span 0.12 eV, or 12% of the largest."}, "log10_rates": {"about": "The common logarithm of (kT/h) exp(−E/kT), per second, with that activation energy as E. The prefactor is assumed, and entropies and correlation are left out, so it may be off by a few powers of ten.", "at_100_C": {"easiest direction": {"r²SCAN": -5.7, "PBEsol": -7.1, "RPBE": -4.5, "spread": 2.6}, "perfect crystal": {"r²SCAN": -11.2, "PBEsol": -12.8, "RPBE": -8.6, "spread": 4.2}}, "at_400_C": {"easiest direction": {"r²SCAN": 2.8, "PBEsol": 2.1, "RPBE": 3.5, "spread": 1.4}, "perfect crystal": {"r²SCAN": -0.2, "PBEsol": -1.1, "RPBE": 1.2, "spread": 2.3}}}}, "structures": {"of": "Nb in place of Cu, with one Cu vacancy, at the interface, relaxed in r²SCAN", "cell_A": [[7.5849, 4.3791, 0.0], [-7.5849, 4.3791, 0.0], [0.0, 0.0, 24.2582]], "interface_at_z_A": 12.13, "symbols": "N N N Ti Ti Ti N N N Ti Ti Ti N N N Ti Ti Ti Cu Cu Cu Cu Cu Cu Cu Cu Cu Cu Cu Cu Ti Ti Ti N N N Ti Ti Ti N N N Ti Ti Ti Ti Ti Ti N N N Ti Ti Ti N N N Ti Ti Ti Ti Ti Ti N N N Ti Ti Ti N N N Ti Ti Ti Cu Cu Cu Cu Cu Cu Cu Cu Cu Cu Cu Cu Cu Cu Cu Cu Cu Cu Cu Cu Cu Cu Cu Cu Cu Cu Cu Cu Cu Cu Cu Cu Cu Cu Cu Cu Cu Cu Cu Cu Cu Cu Cu Cu Cu Cu Cu Cu Cu Cu Cu Cu Cu Cu Cu Cu Cu Cu Cu Cu Cu Cu Cu Cu Cu Cu Cu Cu Cu Cu Nb", "lowest_form_A": [[-1.7, 2.94, 19.38], [0.83, 1.48, 19.42], [3.36, 0.02, 19.42], [2.54, 1.51, 20.56], [-2.52, 4.37, 20.56], [-0.04, 2.94, 20.56], [-4.22, 7.32, 19.38], [-1.7, 5.86, 19.42], [0.83, 4.4, 19.42], [0.01, 5.89, 20.56], [-5.05, 8.75, 20.56], [-2.57, 7.32, 20.56], [0.83, 7.32, 19.38], [3.36, 5.86, 19.42], [5.89, 4.4, 19.42], [5.06, 5.89, 20.56], [0.01, 8.75, 20.56], [2.49, 7.32, 20.56], [0.97, 2.94, 22.84], [2.03, 0.63, 22.84], [4.56, 0.86, 22.84], [-1.7, 2.94, 22.77], [-1.56, 7.32, 22.84], [-0.5, 5.01, 22.84], [2.03, 5.24, 22.84], [-4.22, 7.32, 22.77], [3.5, 7.32, 22.84], [4.56, 5.01, 22.84], [7.08, 5.24, 22.84], [0.83, 7.32, 22.77], [2.53, 1.52, 13.26], [-2.53, 4.36, 13.25], [-0.03, 2.91, 13.31], [-0.88, 1.43, 14.41], [1.68, 0.02, 14.4], [1.66, 2.92, 14.48], [3.36, 0.01, 15.63], [-1.7, 2.92, 15.63], [0.83, 1.45, 15.65], [-0.01, 0.01, 16.91], [-0.02, 2.93, 16.92], [2.52, 1.47, 16.91], [1.67, 2.93, 18.19], [-0.85, 1.47, 18.18], [1.68, 0.02, 18.19], [0.03, 5.84, 13.25], [-5.09, 8.73, 13.31], [-2.55, 7.28, 13.28], [-3.37, 5.83, 14.43], [-0.85, 4.4, 14.42], [-0.85, 7.3, 14.41], [0.83, 4.39, 15.66], [-4.22, 7.3, 15.66], [-1.69, 5.84, 15.64], [-2.54, 4.39, 16.91], [-2.54, 7.31, 16.92], [-0.01, 5.85, 16.92], [-0.86, 7.32, 18.18], [-3.38, 5.85, 18.19], [-0.85, 4.4, 18.19], [5.04, 5.83, 13.12], [0.0, 8.75, 13.25], [2.5, 7.3, 13.27], [1.68, 5.84, 14.44], [4.21, 4.38, 14.4], [4.2, 7.29, 14.4], [5.88, 4.39, 15.62], [0.84, 7.31, 15.64], [3.37, 5.84, 15.62], [2.52, 4.39, 16.92], [2.52, 7.31, 16.91], [5.05, 5.85, 16.91], [4.2, 7.31, 18.18], [1.68, 5.85, 18.19], [4.21, 4.4, 18.18], [2.13, 2.24, 0.66], [3.37, 0.07, 0.66], [0.81, 0.06, 0.66], [-0.41, 2.29, 0.65], [3.38, 1.58, 2.72], [2.11, 3.76, 2.72], [-0.42, 3.77, 2.72], [0.85, 1.57, 2.71], [-0.4, 0.89, 4.78], [-1.68, 3.08, 4.78], [0.86, 3.08, 4.77], [2.12, 0.89, 4.78], [0.88, 0.18, 6.83], [-0.4, 2.39, 6.82], [2.13, 2.4, 6.83], [3.39, 0.22, 6.88], [-0.43, 3.89, 8.85], [0.85, 1.66, 8.85], [3.34, 1.74, 8.97], [2.21, 3.94, 8.85], [1.98, 0.79, 10.94], [-0.48, 1.06, 11.0], [-1.67, 3.16, 11.06], [-0.4, 6.62, 0.66], [0.84, 4.45, 0.66], [-1.72, 4.44, 0.66], [-2.94, 6.67, 0.65], [0.86, 5.95, 2.72], [-0.42, 8.14, 2.73], [-2.94, 8.15, 2.72], [-1.68, 5.96, 2.72], [-2.94, 5.28, 4.78], [-4.2, 7.46, 4.78], [-1.67, 7.46, 4.8], [-0.41, 5.27, 4.78], [-1.68, 4.6, 6.82], [-2.94, 6.78, 6.86], [-0.39, 6.76, 6.87], [0.87, 4.58, 6.83], [-2.88, 8.3, 8.94], [-1.71, 6.12, 8.9], [0.86, 6.03, 8.98], [-0.36, 8.27, 8.93], [-1.55, 7.64, 11.02], [-0.64, 5.33, 10.93], [-3.09, 5.59, 11.06], [-3.98, 7.85, 11.08], [4.66, 6.62, 0.66], [5.9, 4.45, 0.66], [3.34, 4.45, 0.66], [2.12, 6.67, 0.65], [5.92, 5.96, 2.72], [4.64, 8.14, 2.73], [2.11, 8.15, 2.73], [3.38, 5.96, 2.72], [2.13, 5.27, 4.78], [0.86, 7.45, 4.79], [3.38, 7.46, 4.8], [4.66, 5.28, 4.78], [3.43, 4.6, 6.84], [2.13, 6.75, 6.87], [4.66, 6.79, 6.87], [5.94, 4.59, 6.86], [2.14, 8.2, 8.91], [3.45, 6.1, 8.96], [5.93, 6.1, 8.93], [4.68, 8.32, 8.94], [3.54, 7.66, 11.02], [2.32, 5.56, 11.07], [0.86, 7.43, 11.07], [1.01, 3.26, 10.98]], "top_of_the_easiest_route_A": [[-1.7, 2.94, 19.38], [0.83, 1.48, 19.42], [3.36, 0.02, 19.42], [2.54, 1.51, 20.56], [-2.52, 4.37, 20.56], [-0.04, 2.94, 20.56], [-4.22, 7.32, 19.38], [-1.7, 5.86, 19.42], [0.83, 4.4, 19.42], [0.01, 5.89, 20.56], [-5.05, 8.75, 20.56], [-2.57, 7.32, 20.56], [0.83, 7.32, 19.38], [3.36, 5.86, 19.42], [5.89, 4.4, 19.42], [5.06, 5.89, 20.56], [0.01, 8.75, 20.56], [2.49, 7.32, 20.56], [0.97, 2.94, 22.84], [2.03, 0.63, 22.84], [4.56, 0.86, 22.84], [-1.7, 2.94, 22.77], [-1.56, 7.32, 22.84], [-0.5, 5.01, 22.84], [2.03, 5.24, 22.84], [-4.22, 7.32, 22.77], [3.5, 7.32, 22.84], [4.56, 5.01, 22.84], [7.08, 5.24, 22.84], [0.83, 7.32, 22.77], [2.53, 1.48, 13.17], [-2.51, 4.37, 13.27], [-0.02, 2.93, 13.34], [-0.84, 1.45, 14.45], [1.7, 0.01, 14.41], [1.7, 2.92, 14.44], [3.37, 0.02, 15.62], [-1.69, 2.93, 15.66], [0.85, 1.46, 15.65], [-0.0, 0.01, 16.92], [-0.0, 2.93, 16.92], [2.53, 1.48, 16.91], [1.68, 2.94, 18.18], [-0.85, 1.47, 18.19], [1.68, 0.02, 18.18], [0.03, 5.85, 13.3], [-5.07, 8.74, 13.24], [-2.5, 7.3, 13.16], [-3.36, 5.86, 14.38], [-0.85, 4.41, 14.45], [-0.84, 7.31, 14.42], [0.85, 4.4, 15.66], [-4.2, 7.3, 15.62], [-1.69, 5.86, 15.64], [-2.53, 4.4, 16.91], [-2.54, 7.31, 16.91], [-0.0, 5.86, 16.92], [-0.86, 7.32, 18.18], [-3.38, 5.85, 18.18], [-0.85, 4.4, 18.19], [5.07, 5.85, 13.28], [0.02, 8.77, 13.28], [2.51, 7.29, 13.26], [1.7, 5.84, 14.44], [4.22, 4.38, 14.39], [4.21, 7.3, 14.41], [5.9, 4.38, 15.64], [0.85, 7.31, 15.65], [3.37, 5.85, 15.64], [2.53, 4.39, 16.91], [2.53, 7.32, 16.91], [5.05, 5.85, 16.92], [4.2, 7.32, 18.18], [1.68, 5.85, 18.19], [4.21, 4.4, 18.18], [2.09, 2.21, 0.66], [3.34, 0.04, 0.66], [0.78, 0.03, 0.65], [-0.45, 2.26, 0.65], [3.32, 1.53, 2.73], [2.05, 3.7, 2.73], [-0.48, 3.72, 2.72], [0.78, 1.52, 2.71], [-0.51, 0.81, 4.76], [-1.77, 3.01, 4.77], [0.77, 3.0, 4.78], [2.03, 0.82, 4.77], [0.74, 0.07, 6.77], [-0.54, 2.29, 6.81], [2.01, 2.3, 6.85], [3.27, 0.12, 6.85], [-0.54, 3.73, 8.87], [0.7, 1.48, 8.79], [3.18, 1.58, 9.02], [2.03, 3.81, 8.94], [1.3, 0.11, 11.02], [-1.11, 0.67, 11.05], [-1.92, 2.9, 11.08], [-0.44, 6.59, 0.66], [0.81, 4.42, 0.66], [-1.75, 4.41, 0.65], [-2.98, 6.64, 0.66], [0.79, 5.89, 2.72], [-0.49, 8.08, 2.72], [-3.01, 8.09, 2.73], [-1.74, 5.9, 2.72], [-3.03, 5.2, 4.79], [-4.28, 7.38, 4.81], [-1.77, 7.38, 4.8], [-0.5, 5.19, 4.79], [-1.78, 4.5, 6.84], [-3.05, 6.67, 6.93], [-0.53, 6.67, 6.86], [0.76, 4.47, 6.85], [-3.03, 8.17, 9.02], [-1.8, 6.0, 9.01], [0.66, 5.94, 8.92], [-0.53, 8.17, 8.89], [-0.69, 4.85, 11.07], [-3.1, 5.41, 11.04], [-4.25, 7.48, 11.06], [4.62, 6.59, 0.66], [5.86, 4.42, 0.66], [3.31, 4.41, 0.66], [2.08, 6.64, 0.65], [5.84, 5.9, 2.72], [4.57, 8.09, 2.72], [2.04, 8.1, 2.71], [3.31, 5.9, 2.71], [2.04, 5.18, 4.78], [0.76, 7.36, 4.76], [3.28, 7.39, 4.78], [4.56, 5.2, 4.78], [3.29, 4.49, 6.87], [1.99, 6.65, 6.82], [4.53, 6.7, 6.84], [5.79, 4.49, 6.86], [1.99, 8.1, 8.83], [3.21, 6.0, 8.89], [5.73, 5.98, 8.9], [4.56, 8.21, 8.9], [3.33, 7.65, 10.93], [4.06, 5.31, 11.04], [1.67, 5.69, 11.09], [-0.53, 7.15, 11.1], [0.8, 2.71, 10.98]]}, "notes_on_the_results": {"doubts": ["For Nb as an interstitial, or on a site beside an interstitial Cu atom, at the interface: in this narrow cell its displaced atoms can form a row that closes on its own image, which is no lone defect. Such forms were set aside, with the hops whose proposed paths pass them, though one such form lies 2.35 eV lower in r²SCAN, at the relaxations' settings. "]}, "run_times": ["search for forms and paths on the learned potential PET-MAD, 26 runs (107 to 148 atoms): 1 to 3,282 s each on 8 vCPUs (AMD EPYC, AMD EPYC 9755, Intel Xeon).", "search for forms and paths on the learned potential PET-MAD, 4 runs (146 to 148 atoms): 48 to 1,611 s each on 16 vCPUs (AMD EPYC 9755, Intel Xeon 6975P-C).", "force constants on the learned potential PET-MAD, from which DFT's optimiser starts, 28 runs (146 to 148 atoms): 47 to 198 s each on 8 vCPUs (AMD EPYC 9755).", "r²SCAN relaxations of forms, paths and saddles in the DFT code, 33 runs (146 to 148 atoms): 24 to 542 s each on one H100.", "r²SCAN single point, with a search for lower electronic states, in the DFT code, 20 runs (107 to 148 atoms): 30 to 83 s each on one H100.", "PBEsol stresses of the perfect crystal, for its lattice, in the DFT code (1 atoms): 4 s on 16 vCPUs (AMD EPYC).", "PBEsol single point, with a search for lower electronic states, in the DFT code, 11 runs (107 to 148 atoms): 22 to 37 s each on one H100.", "RPBE stresses of the perfect crystal, for its lattice, in the DFT code (1 atoms): 5 s on 16 vCPUs (AMD EPYC).", "RPBE single point, with a search for lower electronic states, in the DFT code, 11 runs (107 to 148 atoms): 26 to 40 s each on one H100.", "r²SCAN single point, with a search for lower electronic states, in the DFT code (147 atoms): 46 s on one H200.", "PBEsol single point, with a search for lower electronic states, in the DFT code (147 atoms): 26 s on one H200.", "RPBE single point, with a search for lower electronic states, in the DFT code (147 atoms): 28 s on one H200.", "r²SCAN relaxations of forms, paths and saddles in the DFT code, 12 runs (107 to 108 atoms): 292 to 774 s each on 16 vCPUs (AMD EPYC 9755, Intel Xeon 6975P-C)."]}